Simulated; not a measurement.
{"formula": "HfFeIn5", "space_group": "P4/mmm", "property": "magnetocrystalline anisotropy and orbital moments", "method": {"name": "r²SCAN with spin–orbit coupling, in the projected form, by second variation, summed by tetrahedra", "program": "dft", "known_error": "On 20 ferromagnetic metals in our tests, given their measured structures and orders, it had the measured easy direction for 16 and the anisotropy constant within a factor of two for 10, but another order can reverse its sign. r²SCAN has no unique form for spins that can tilt. On 60 random magnets with small cells, in the DFT code but with smearing, older PAW data and coarser k-meshes, the spin–orbit part in its multicollinear form, which we trust less, differed from the projected form's by a median of 21%, and had the other sign for 6. In the projected form, second variation came within 10% of self-consistent runs for 56 of the 58 of those that had both."}, "notes": ["In the calculated order, spins are opposed in all of the Fe–Fe pairs at 4.50 Å and in none at 6.37 Å. The real crystal's pattern can be another.", "With so heavy an element, second variation can be a third off a self-consistent result.", "The anisotropy is for 0 K, and includes the dipolar energy. We haven't tested the orbital moments against measurements.", "The remaining notes are on the crystal's structure and ground state.", "r²SCAN puts the magnetic metals Cr, Fe and Co too low in energy beside many of their compounds, so one that has been made can seem unstable, most of all where that element is among its competing phases.", "r²SCAN can give a metal moments that are too large, or that the real one lacks, and can choose the wrong order."], "structure": {"cell": {"a": 4.501, "c": 7.375}, "sites": [["Hf", "1a", 0, 0, 0], ["Fe", "1b", 0, 0, 0.5], ["In", "1c", 0.5, 0.5, 0], ["In", "4i", 0, 0.5, 0.2971]], "relaxed_in": "r²SCAN", "starting_structure": "a guess, made by putting other elements into a known structure and scaling its cell"}, "values": {"anisotropy_constant_MJ_per_m3": -1.6, "anisotropy_energy_meV_per_magnetic_atom": -1.5, "easy_plane_at_right_angles_to": "c", "direction_is_clear_of_the_k_point_error": true, "orbital_moments_μB": {"spins along c": {"Fe": 0.083}, "spins along a": {"Fe": 0.109}}}, "ground_state": {"method": "r²SCAN", "program": "dft", "energy_above_hull_meV_per_atom": 100, "magnetic_order": "antiferromagnetic"}, "notes_on_the_results": {"notes": ["Spin–orbit coupling is added to the collinear state by second variation. In r²SCAN the spin moments within atomic spheres are Fe ±2.47 μB.", "The spins lie in the plane at right angles to c. Along c they cost 1.49 meV per magnetic atom more, so K = −1.60 MJ/m³, to within about 0.03 from the k-points and how they are summed.", "In meV per magnetic atom, the energy along a less that along c is made of −1.47 from spin–orbit coupling in second variation with smearing, −0.03 from removing the smearing and +0.01 from the dipolar fields between the atoms (without a sample's shape). Half the change in each element's spin–orbit energy is Hf −0.11, Fe −0.57, In −0.73. That splits what two elements cause together equally between them, and would add up to the first part if second order were exact.", "Orbital moments are means over a site's atoms, projected on orthogonalised (Löwdin) atomic orbitals, in second variation, and positive where parallel to the atom's spin.", "The dipolar part is summed over the spin density of the run without spin–orbit coupling. It leaves out each atom's field on itself, taking an atom to be all the points that lie nearest to it.", "In its projected form, r²SCAN sees the spin density only along the direction that is being tested, so a tilt of the spins away from that direction has no exchange field.", "The finest k-mesh has 1,176 points. The directions' energies are summed on it by tetrahedra, which have no smearing but converge more slowly with the k-mesh. The density, the spin and orbital moments and the elements' shares have a Gaussian smearing of 0.1 eV. The PAW data and the cutoff, of 561 eV, are the defaults of the DFT code."]}, "run_times": {"this_property": ["r²SCAN single point (14 atoms, 147 k-points, spin-polarised): 41 s on 4 vCPUs (Intel Xeon).", "NumPy and SciPy, dipolar sum over the spin density: 12 s on 4 vCPUs (Intel Xeon).", "r²SCAN single point with force-theorem magnetic anisotropy, continued from the converged state (14 atoms, 147 k-points, 1,176-point k-mesh for the non-self-consistent bands, spin-polarised): 5.5 min on 4 vCPUs (Intel Xeon).", "Together these used 25 vCPU-minutes."]}}